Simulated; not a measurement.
{"formula": "Ca2IrCu", "space_group": "Amm2", "property": "electric field gradients and quadrupole couplings", "method": {"name": "r²SCAN", "program": "dft", "known_error": "These runs use's own PAW data, which differ from the ground state's."}, "notes": ["The gradients are for atoms at rest. Vzz is the tensor's principal value of largest size. A coupling is the size of eQVzz/h, for the isotope's tabulated quadrupole moment Q (Stone, IAEA, INDC(NDS)-0833, 2021). A site's number counts its element's sites in the structure's order.", "Spin–orbit coupling is left out, which can move the gradients at and beside Ir. In our tests it moved some heavy elements' by next to nothing, and Bi's in Bi₂Se₃ by over half."], "caution": "Some of these results are doubtful; see the notes after them.", "values": {"sites": {"Ca1": {"Vzz_1e21_V_per_m2": 2.25, "asymmetry": 0.4, "isotope": "43Ca", "quadrupole_coupling_size_MHz": 2.22, "highest_NQR_line_MHz": 0.468}, "Ca2": {"Vzz_1e21_V_per_m2": -2.25, "asymmetry": 0.35, "isotope": "43Ca", "quadrupole_coupling_size_MHz": 2.22, "highest_NQR_line_MHz": 0.471}, "Ir": {"Vzz_1e21_V_per_m2": 10.3, "asymmetry": 0.55, "Vzz_axis": "along b", "isotope": "191Ir", "quadrupole_coupling_size_MHz": 203, "highest_NQR_line_MHz": 106}, "Cu": {"Vzz_1e21_V_per_m2": -4.49, "asymmetry": 0.47, "isotope": "63Cu", "quadrupole_coupling_size_MHz": 23.9, "highest_NQR_line_MHz": 12.4}}}, "structure": {"cell": {"a": 4.237, "b": 4.185, "c": 10.281}, "sites": [["Ca", "2a", 0, 0, 0], ["Ca", "2b", 0.5, 0, 0.2842], ["Ir", "2a", 0, 0, 0.7], ["Cu", "2b", 0.5, 0, 0.5862]], "relaxed_in": "r²SCAN", "starting_structure": "a calculated one from the Alexandria database"}, "ground_state": {"method": "r²SCAN", "program": "dft", "energy_above_hull_meV_per_atom": 74, "magnetic_order": "none"}, "notes_on_the_results": {"notes": ["By Löwdin's projections in the DFT code, Ir's d orbitals hold 8.44 electrons, and dxy + dx²−y² − (dxz + dyz)/2 − dz² is −0.10, with z along the axis of Vzz. These counts move charge from anions to cations, so they compare only between sites with like neighbours, and to about 0.03 electron. A positive imbalance makes Vzz more positive, but uneven p orbitals, which aren't counted, often outweigh it.", "The gradient at Ir is less sure than the known error says.", "At Ca1, Ca2 and Cu, a coarser mesh of k-points may change the gradient by up to a quarter, or by 0.04 × 10²¹ V/m² where it is small."]}, "run_times": {"this_property": ["r²SCAN single point with electric field gradients (4 atoms, 11,232 k-points): 2.8 min on 4 vCPUs (Intel Xeon).", "r²SCAN single point with electric field gradients on a coarser k-mesh as a check (4 atoms, 4,160 k-points): 1.9 min on 4 vCPUs (Intel Xeon).", "r²SCAN single point (4 atoms, 2,304 k-points): 86 s on 4 vCPUs (Intel Xeon).", "Together these used 25 vCPU-minutes."]}}